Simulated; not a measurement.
{"formula": "ZrCr2", "space_group": "Fd-3m", "property": "a calculation that gave no result", "of": "relaxed structure and ground state", "method": {"name": "AM05", "program": "VASP 6.6.1", "in_general": "The crystal is relaxed with density functional theory in VASP, a plane-wave PAW code, using AM05, a GGA functional, with spin. DFT starts from a learned potential's guess (PET-MAD or PET-OMat) where that lies near the starting structure, and from the starting structure too where the guess goes far. A few collinear magnetic orders are tried wherever a moment survives, and the relaxation keeps the starting symmetry unless such an order lowers it. All this is at 0 K, for perfectly ordered crystals, without zero-point energy, spin–orbit coupling, a Hubbard U or long-range dispersion forces. VASP gives the energies, forces and stresses, and our own optimiser moves the atoms and the cell, with the stress corrected for the finite cutoff."}, "notes": ["Its times may leave out other runs that it had begun."], "structure": {"relaxed_in": null, "starting_structure": "a measured one from the Crystallography Open Database", "before_relaxation": {"space_group": "Fd-3m", "origin_choice": 2, "cell": {"a": 7.215}, "sites": [["Zr", "8a", 0.125, 0.125, 0.125], ["Cr", "16d", 0.5, 0.5, 0.5]]}}, "notes_on_the_results": {"notes": ["The electrons did not reach self-consistency."]}, "run_times": {"this_calculation": ["VASP, AM05 single point, 7 runs: from 19 s (6 atoms, 4×4×4 k-mesh, spin-polarised, light settings) to 5.8 min (6 atoms, 8×8×8 k-mesh) on 16 vCPUs, summing to 12 min.", "The learned potential PET-OMat, finite-difference Hessian to precondition DFT's relaxation (6 atoms): 7 s on 4 vCPUs (Intel Xeon).", "VASP, AM05 relaxation (6 atoms, 6×6×6 k-mesh, 2 steps): 3.9 min on 16 vCPUs (Intel Xeon).", "VASP, AM05 single point, with its SCF unconverged, 6 runs (spin-polarised, light settings): from 11 min (6 atoms, 6×6×6 k-mesh) to 39 min (12 atoms, 216 k-points) on 16 vCPUs, summing to 2.5 h.", "VASP, check of an input that wasn't run, unfinished, 4 runs: 1 to 2 s each on 16 vCPUs (Intel Xeon), summing to 5 s.", "VASP, AM05 single point with band energies, with its SCF unconverged, 2 runs (6 atoms, 8×8×8 k-mesh): 5.2 to 7.9 min each on 16 vCPUs.", "Together these used 48 vCPU-hours."]}}